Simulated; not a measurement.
{"formula": "Tl3AgMg2F9", "space_group": "C2/m", "property": "relaxed structure and formation energy", "method": {"name": "r²SCAN", "program": "our DFT code", "known_error": "On oxides and halides in our tests, it missed measured formation enthalpies by 0.07 eV per atom and volumes by 1% on average. Its competing phases and elements may have used any of our builds. Put on one zero, their energies agreed within 0.13 meV per atom in nine of ten, but about one magnetic run in fifty ended in another state."}, "notes": ["A learned potential took the relaxation's first steps, and DFT finished it. No distortion of lower symmetry was looked for, except any that an order of spins or orbitals brings, so the crystal may be unstable against one.", "The values with spin–orbit coupling rest on a further run, with no atom moved and the spins started along c. All the others leave it out. In our tests on six compounds, our DFT code and VASP differed by 0.01 eV per atom on average in the coupling's effect on the formation energy.", "The hull is built from a list of measured and predicted phases of these elements, in the same method. Most of those were relaxed by a learned potential and then loosely by DFT, which in a few left the potential's cell as it was.", "In our tests the cohesive energies of 22 transition metals missed by 0.4 eV per atom on average, and a compound carries its elements' errors in proportion.", "Without spin–orbit coupling, which lowers free atoms of Tl, Pb, Bi and Po, the cohesive energy is too high.", "A label such as Tl1 counts that element's sites, in the structure's order.", "The formation energy is relative to hcp Tl, fcc Ag, hcp Mg and F₂ molecules.", "Our list of phases has no other structure of this formula, so none was compared.", "Its gap is called direct or indirect in the zone of the magnetic cell, which is twice as large as the crystal's primitive cell and folds its bands.", "r²SCAN can choose the wrong magnetic order, or give one to a crystal that really has none."], "caution": "Some of these results are doubtful; see the notes after them.", "values": {"formation_energy_eV_per_atom": -2.564, "energy_above_hull_meV_per_atom": 50, "cohesive_energy_eV_per_atom": 3.93, "band_gap_eV": 0.46, "gap_is_direct": true, "least_direct_gap_eV": 0.46, "density_g_per_cm3": 7.17, "volume_Å3_per_atom": 14.52, "magnetic_order": "antiferromagnetic", "kind_of_order_is_decided_in_this_method": true, "net_moment_μB_per_formula_unit": 0.0, "formation_energy_with_spin_orbit_eV_per_atom": -2.525, "band_gap_with_spin_orbit_eV": 0.46, "dimensions_of_bonding": 3, "is_polar": false, "nearest_neighbours_Å": {"Mg–F": 1.99, "Ag–F": 2.07, "Tl–F": 2.86}, "neighbours": {"Tl1": "12 F at 2.91 to 2.96 Å [TlF₁₂ cuboctahedron]", "Tl2": "12 F at 2.86 to 3.08 Å [TlF₁₂ cuboctahedron]", "Ag": "6 F (2 at 2.07 and 4 at 2.31 Å) [AgF₆ octahedron, uneven bonds, angles 85 to 95°]", "Mg": "6 F (3 at 1.99, 2 at 2.04 and 1 at 2.06 Å) [MgF₆ octahedron, angles 87 to 94°]", "F1 and F2": "2 Mg at 1.99 to 2.04 Å (180° apart) and 4 Tl at 2.93 to 3.04 Å", "F3 and F4": "1 Mg at 1.99 to 2.06 Å, 1 Ag at 2.07 to 2.31 Å and 4 Tl at 2.86 to 3.08 Å"}, "shortest_distances_of_other_pairs_Å": {"Tl–Ag": 3.56, "Tl–Mg": 3.57, "Tl–Tl": 3.98, "Mg–Mg": 3.98}, "lowest_mixture_of_other_formulas": [{"formula": "Tl3F5", "space_group": "Pnma", "share_of_atoms": 0.4, "formation_energy_eV_per_atom": -2.007, "structure_is_from": "Alexandria"}, {"formula": "MgF2", "space_group": "P4_2/mnm", "share_of_atoms": 0.25, "formation_energy_eV_per_atom": -3.835, "structure_is_from": "the Materials Project"}, {"formula": "TlMgF3", "space_group": "Pm-3m", "share_of_atoms": 0.25, "formation_energy_eV_per_atom": -3.069, "structure_is_from": "the Materials Project"}, {"formula": "Ag2F", "space_group": "P-3m1", "share_of_atoms": 0.1, "formation_energy_eV_per_atom": -0.847, "structure_is_from": "the Materials Project"}], "energy_above_that_mixture_meV_per_atom": 50}, "structure": {"cell": {"a": 10.141, "b": 5.914, "c": 7.271, "beta": 92.33}, "sites": [["Tl", "2a", 0, 0, 0], ["Tl", "4i", 0.3357, 0, 0.3408], ["Ag", "2c", 0, 0, 0.5], ["Mg", "4i", 0.3317, 0, 0.8491], ["F", "2b", 0, 0.5, 0], ["F", "4e", 0.25, 0.25, 0], ["F", "4i", 0.1636, 0, 0.6806], ["F", "8j", 0.0995, 0.2637, 0.3163]], "relaxed_in": "r²SCAN", "before_relaxation": {"source": "a calculated one from the Alexandria database", "space_group": "P-3m1", "cell": {"a": 5.975, "c": 7.406}, "sites": [["Tl", "1a", 0, 0, 0], ["Tl", "2d", "1/3", "2/3", 0.3424], ["Ag", "1b", 0, 0, 0.5], ["Mg", "2d", "1/3", "2/3", 0.8498], ["F", "3e", 0.5, 0, 0], ["F", "6i", 0.1759, 0.8241, 0.6847]]}}, "notes_on_the_results": {"notes": ["The crystal's relaxation began in space group P-3m1 with 15 atoms in the primitive cell, and didn't keep that symmetry.", "Through its 12 F, Tl1 shares faces with 6 Tl, 2 Ag and 6 Mg, and corners with 12 Tl. Through its 12 F, Tl2 shares faces with 6 Tl, 3 Ag and 5 Mg, and corners with 12 Tl. Through its 6 F, Ag shares faces with 8 Tl, and corners with 6 Mg. Through its 6 F, Mg shares faces with 8 Tl, and corners with 3 Ag and 3 Mg (Mg–F–Mg 180°).", "The starting structure's symmetry leaves electrons in a partly filled degenerate level, so strains that split it were tried too, and led to this state.", "Spin–orbit coupling changes the gap by at most a third, and on average narrows the direct gaps by under a third of the least one, so the bands are taken not to be inverted by it. Its band edges weren't searched for again with spin–orbit coupling, so its gap with that may be too wide.", "Without a U, the gap in r²SCAN of a compound with moments on an open d shell can be several times too narrow."]}, "run_times": {"relaxation_and_ground_state": ["The learned potential PET-MAD, first guess at the structure, which DFT may not use (15 atoms): 15 s on 4 vCPUs (AMD EPYC).", "Our DFT code, r²SCAN single point, 5 runs (15 atoms): from 11 s (144 k-points, light settings) to 19 s (4×4×4 k-mesh, spin-polarised) on 4 vCPUs (Intel Xeon), summing to 74 s.", "Our DFT code, r²SCAN single point, 16 runs (spin-polarised): from 6 s (15 atoms, 288 k-points, light settings) to 72 s (30 atoms, 108 k-points) on 16 vCPUs (Intel Xeon), summing to 5.0 min.", "Our DFT code, r²SCAN relaxation, 5 runs (spin-polarised): from 15 s (15 atoms, 486 k-points, 2 steps) to 65 s (15 atoms, 180 k-points, 12 steps) on 16 vCPUs (Intel Xeon), summing to 2.6 min.", "Our DFT code, r²SCAN single point with band energies, 3 runs (30 atoms, spin-polarised): from 30 s (36 k-points, bands at 11 k-points) to 3.0 min (108 k-points, bands at 21 k-points) on 16 vCPUs (Intel Xeon), summing to 4.8 min.", "Our DFT code, r²SCAN+SOC single point with band energies (30 atoms, 36 k-points, bands at 11 k-points): 68 s on 16 vCPUs (Intel Xeon).", "Together these used 3.7 vCPU-hours."]}}